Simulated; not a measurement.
{"formula": "FeP2", "space_group": "Pnnm", "property": "band gap under pressure", "method": {"name": "r²SCAN, from cells of slightly less and more volume with the shape and atoms relaxed, at 0 K", "program": "dft", "known_error": "In our tests of r²SCAN on nine mostly stiff crystals without moments, the gap's dE/d ln V was on average 1.0 eV from the measured one and its dE/dP 7 meV per GPa, though a soft crystal's error per GPa can be many times that."}, "caution": "Some of these results are doubtful; see the notes after them.", "structure": {"cell": {"a": 4.928, "b": 5.633, "c": 2.718}, "sites": [["Fe", "2a", 0, 0, 0], ["P", "4g", 0.1713, 0.3692, 0]], "relaxed_in": "r²SCAN", "starting_structure": "a calculated one from the Materials Project"}, "values": {"gap_slope_with_pressure_meV_per_GPa": 4.8, "gap_slope_with_log_volume_eV": -0.89, "least_direct_gap_slope_with_log_volume_eV": -1.48, "hydrostatic_bulk_modulus_GPa": 185}, "ground_state": {"method": "r²SCAN", "program": "dft", "energy_above_hull_meV_per_atom": 0, "band_gap_eV": 0.67, "magnetic_order": "none"}, "notes_on_the_results": {"notes": ["With 2% less and more volume (steps of 0.02 in ln V), and the shape and atoms relaxed, the pressure changes by +3.87 and −3.53 GPa, which is a bulk modulus of 185 GPa. Each 1% of volume changes a by 0.23%, b by 0.32% and c by 0.45%.", "The r²SCAN gap changes by +17 meV when squeezed and by −18 meV when stretched, so dE/d ln V is −0.89 eV and dE/dP is 4.8 meV per GPa.", "The least direct gap changes by +30 meV when squeezed and by −30 meV when stretched, so its dE/d ln V is −1.48 eV and its dE/dP is 8.0 meV per GPa.", "A slope of under 1 eV in the volume is within the method's error, so even its sign is unsure.", "The remaining notes are on the crystal's structure and ground state.", "At its size, the gap in r²SCAN is typically 20 to 40% too narrow, by our tests, and can be under half the real one."]}, "run_times": {"this_property": ["r²SCAN relaxation in a fixed cell, 6 runs (6 atoms, 500 k-points): from 6 s (1 step) to 13 s (3 steps) on 4 vCPUs (AMD EPYC), summing to 65 s.", "r²SCAN single point with band energies, 3 runs (6 atoms): from 4 s (320 k-points, bands at 95 k-points) to 5 s (288 k-points, bands at 75 k-points) on 4 vCPUs (AMD EPYC), summing to 13 s.", "Together these used 5.2 vCPU-minutes."]}}